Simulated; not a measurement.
{"formula": "K4B10O15(OH)4", "space_group": "C2/c", "property": "point defect", "of": {"defect": "Si on B's site", "site": ["B", "8f", 0.036, 0.34, 0.83]}, "method": {"name": "r²SCAN supercell at one k-point, searched from several starting structures in PBEsol, corrected for its size, and set against HSE06's band edges", "program": "VASP 6.6.1, with our DFT code for the band edges and the permittivity, and pydefect 0.10.1 for the correction"}, "notes": ["The remaining notes are on the crystal's structure and ground state.", "The gap in r²SCAN is typically 20 to 30% too narrow, by our tests."], "caution": "Some of these results are doubtful; see the notes after them.", "structure": {"cell": {"a": 18.021, "b": 6.852, "c": 13.239, "beta": 95.19}, "sites": [["K", "8f", 0.0611, 0.1333, 0.4326], ["K", "8f", 0.2162, 0.3907, 0.347], ["H", "8f", 0.0625, 0.3428, 0.2239], ["H", "8f", 0.1684, 0.0912, 0.8451], ["B", "8f", 0.036, 0.34, 0.83], ["B", "8f", 0.0828, 0.1569, 0.6879], ["B", "8f", 0.109, 0.3909, 0.9977], ["B", "8f", 0.1303, 0.1645, 0.1453], ["B", "8f", 0.2259, 0.4038, 0.0993], ["O", "4e", 0, 0.5392, 0.25], ["O", "8f", 0.019, 0.2063, 0.6299], ["O", "8f", 0.0731, 0.4598, 0.9104], ["O", "8f", 0.0887, 0.2327, 0.0495], ["O", "8f", 0.0939, 0.2267, 0.233], ["O", "8f", 0.0957, 0.2191, 0.7866], ["O", "8f", 0.136, 0.0474, 0.6455], ["O", "8f", 0.1739, 0.4949, 0.0317], ["O", "8f", 0.2049, 0.0123, 0.8883], ["O", "8f", 0.2089, 0.2414, 0.1503]], "relaxed_in": "r²SCAN", "starting_structure": "a measured one from the Crystallography Open Database"}, "values": {"host_band_gap_eV": 7.01, "stable_charges": [1], "further_charges_may_be_stable": true, "transition_levels": [], "formation_energy_with_fermi_level_at_valence_band_top_eV": {"+1": -1.87}, "formation_energy_with_fermi_level_in_mid_gap_eV": 1.64, "growth_for_these_energies": {"favours_the_defect": "most", "chemical_potentials_from_elements_at_0_K_eV": {"Si": -5.19, "B": -3.58}, "in_equilibrium_with": ["H₂ gas at 1000 K and 1 bar", "solid K₂B₄O₇ from the Materials Project", "solid KSi₂BO₆ from the Materials Project"]}}, "ground_state": {"method": "r²SCAN", "program": "our DFT code", "energy_above_hull_meV_per_atom": 0, "magnetic_order": "none"}, "notes_on_the_results": {"notes": ["Charges from +1 to −1 were calculated, in a supercell of 148 atoms whose images lie 9.6 Å apart. There, at one mean-value k-point, away from Γ, VASP relaxed twelve defect structures with PBEsol, and then, with r²SCAN, the best at each charge that the defect held. A relaxation stops, often at its first step in the second functional, once it is predicted to gain under 4 meV more in the first or 8 meV in the second, and that gain is counted. One that runs out of steps may have up to 50 meV left. The size correction (after Kumagai and Oba) uses a static permittivity of 4.8 to 5.6 by axis. Of three sites it is on the one that is lowest at a charge of +1, by 0.26 and 0.42 eV in PBEsol. Its other charges were started only there, and on another site its levels may differ. Of the five sites that B has, only three were calculated.", "Aligned by the mean electrostatic potential, HSE06's valence-band top lies 0.85 eV below r²SCAN's, and its conduction-band bottom 0.30 eV above r²SCAN's, whose gap is 5.85 eV with the supercell's settings. Unless it is said below, a deep level stays put while those edges move, so its depth changes by that edge's shift.", "At a charge of +1, it has 4 O at 1.61 to 1.64 Å, where B had 4 O at 1.45 to 1.51 Å. At a charge of −1, it has 3 O at 1.70 to 1.74 Å, where B had 4 O at 1.45 to 1.51 Å (of which 1 O is now 2.95 Å away), and lies 0.3 Å off the site, and one O atom has moved 2.2 Å away from the defect's site.", "The following capture's numbers are only for information, and aren't settled, since the energy of one of its two charges isn't. At a charge of −1 the defect can capture a hole from the valence-band top, which frees 5.29 eV. The atoms then rearrange, by 9.0 amu^½ Å in mass-weighted distance, and give 2.60 eV to phonons, so the emission peaks at 2.69 eV. Of that relaxation, 0.37 eV is the correction for the cell's size, mostly for the ions' polarisation beyond it. The motion and its forces are only those within the cell. An atom moves by 1.5 Å or more, so that distance is too long if a like site lies nearer. By the forces that set off that motion, the phonons' mean energy is 84 meV, and so the Huang–Rhys factor is 31. That makes the band 1.10 eV wide at half its height in the cold, and 1.14 eV at 300 K. The two states' parabolas cross 0.70 eV up, which is the classical barrier to capture without light. Any error in HSE06's gap passes into these energies. This capture is at the level (0/−1), 5.29 eV above the valence-band top and 1.72 eV below the conduction-band bottom. That isn't among the levels above, since the state at a charge of 0 misses being stable by 0.41 eV where it comes nearest. In that state, with one unpaired electron and 77% of the atoms' spin on one Si and two O, it has 4 O at 1.67 to 1.81 Å, where B had 4 O at 1.45 to 1.51 Å.", "At a charge of −1, but for the move of the conduction-band bottom to HSE06's, electrons are bound hardly more deeply than in the perfect crystal, if at all, and may lie on the host. So that charge isn't counted. Whether a charge more negative than +1 is stable isn't known, since that turns on an energy that this method can't give.", "These numbers aren't settled, and are only for information. With the Fermi level at the valence-band top, the formation energy came out at 4.24 eV at a charge of 0 and 9.53 eV at −1. Counted from the valence-band top, the runs put the level (+1/−1) at 5.70 eV.", "H₂ and O₂ are taken as no richer than at 1000 K and 1 bar, and all else is at 0 K. With the Fermi level less than 1.87 eV above the valence-band top its energy is below zero, so it would form until it had pushed the Fermi level back.", "Only the nearest neighbours are listed, so longer bonds may be left out. HSE06 often makes so wide a gap too narrow, by a few tenths of an eV or, in the widest, by over 2 eV, so levels may lie further from one edge or both than is given, and one just inside the true gap may be missed. The edges' error also passes into the formation energies of charged states, and of those with a shallow or localised carrier."], "on_the_method": {"known_error": "Twenty donors' levels were 0.15 eV from measured ones on average, but the seven deeper than 0.1 eV were 0.4 off and the worst 1.4; formation energies were 0.5 eV off for Schottky and Frenkel pairs, nearly all in halides, and a like calculation of neutral oxygen vacancies was 0.8 eV off."}}, "run_times": {"this_property": ["Our DFT code, r²SCAN single point (74 atoms, 15 k-points): 25 s on 16 vCPUs (Intel Xeon).", "Our DFT code, HSE06 single point with band energies (74 atoms, 9 k-points, bands at 1 k-point): 3.9 min on 32 vCPUs (Intel Xeon).", "Our DFT code, r²SCAN single point with band energies (74 atoms, 30 k-points, bands at 4 k-points): 21 s on 16 vCPUs (Intel Xeon).", "Our DFT code, r²SCAN DFPT Γ-point phonons, permittivity and Born charges with their ground state (74 atoms, 15 k-points, further k-points of its own for the field's response): 6.8 min on 16 vCPUs (Intel Xeon).", "pydefect, finite-size charge corrections, 12 runs: 1 to 4 s each on 4 vCPUs, summing to 28 s.", "Its runs, timed or not, include those on the perfect crystal, and any on an element, but not those behind its hull of competing phases."]}}